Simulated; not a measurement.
{"step": "C6H6* → cyclo[CCHCHCHCHCH]* + H*", "abbreviations": {"C6H6": "benzene, C6H6"}, "face": "Ir(211)", "about": "Part of a network of reactions for the thermal atomic layer deposition of Ir on itself. The slab was cut from the crystal at rev-vdW-DF2's lattice (a = 3.859 Å), and is 8.5 Å thick, with its lowest 50% of atoms held. It has (111) terraces three atoms wide, between (100) steps. In rev-vdW-DF2's tests of this slab with Cl, CO and an adatom, a finer k-mesh than the energies' moved an energy of adsorption by up to 0.008 eV (0.4%), a wider cell (where the site was the same) by 0.009 eV (0.5%), and more held layers by 0.02 eV (1.2%), where the percentages are of those energies' mean size.", "method": "Plane-wave PAW DFT in our DFT code. rev-vdW-DF2 made the structures and vibrations, from starts that learned potentials proposed, and r²SCAN+rVV10, optB88-vdW and RPBE are single points on those structures. optB88-vdW is close kin to rev-vdW-DF2, so their agreement shows little, and RPBE has no dispersion, so it binds large fragments too weakly. A star marks what is adsorbed. Each fragment is alone in its cell on a clean face, where a film that grows is crowded and rough. Energies are electronic, with no zero-point energy unless they say so. The slab is Ir72, with its lowest 36 atoms held, in a cell of 1.09 nm² by 25 Å, with a dipole correction. Its k-mesh is 2×2 shifted for structures and 3×3 shifted for energies, which are extrapolated from a Gaussian smearing of 0.2 eV. Each energy had a search for lower electronic states. rev-vdW-DF2's also tested for a magnet, and the other methods have spin only where it found one. Wavenumbers are with the slab held still, so by the reduced mass the stretch of a bond to one of its atoms is too low, by up to about half where that atom is much the lighter. Reactants and products are each at their lowest found, and apart, from runs that aren't among those timed here. Free molecules and solids were relaxed in rev-vdW-DF2 too, in cells and meshes of their own, and each method has one cutoff for them and the slab. Atoms count as bonded within 1.22 times the sum of their covalent radii plus 0.1 Å, and hollows of different stacking aren't told apart.", "search": "The learned potential PET-MAD began 18 scans and 40 guesses with the bonds half made, and refined the lowest, which it also tried at 24 other places. Another learned potential climbed from 32 copies of the lowest tops. DFT tried 4 of the lowest paths, and a lower one may exist. Moves between sites and conformers are taken to be faster than the step. One calculator jumped between all these structures, which is the likely cause of any warning on its trajectory's energy.", "known_errors": ["Against 15 barriers of small molecules on Ru, Rh, Ir and NiAl, derived from measurements (three are those of functionals that match molecular beams, one of them RPBE), the mean absolute error was 0.41 eV (46% of the mean size) in rev-vdW-DF2, 0.50 (55%) in r²SCAN+rVV10, 0.35 (39%) in optB88-vdW and 0.16 (18%) in RPBE. On average rev-vdW-DF2 put the 7 from the gas 0.56 eV (77%) too low, the 5 splittings on the surface 0.29 eV (31%) too low and the 3 recombinations 0.28 eV (22%) too high. In rev-vdW-DF2, 29 differences between them of over 0.2 eV (0.87 on average) were 58% off, and 86% had the right sign. So rev-vdW-DF2 missed our pass mark (0.2 eV and 25%, with differences under 50% off and 85% right in sign). RPBE met it. Trends between faces are barely tested. No measured case had a halogen, a precursor or a large ligand, or was on Mo or a silicide.", "A random 162 steps were searched again on PET-MAD alone, about three times as hard and from another seed. In rev-vdW-DF2 its top was over 0.1 eV lower (about 14% of a typical barrier) in 24, and that much higher in 11. Only 10 of the lower ones were converged saddles that lead to the products, and those were at most 0.5 eV lower.", "As a test of the program alone, VASP made r²SCAN+rVV10 single points on the same structures for 1099 steps of smaller fragments without spin. Its barriers differed from our DFT code's by a mean 0.004 eV (0.6% of their mean size), and by at most 0.03."], "outcome": "The top is a saddle that was converged on DFT's forces, with a negative curvature along its mode. DFT relaxations from its two sides gave the structures before and after it. Those could stop at 0.05 eV/Å, so either may be a shelf and no true minimum.", "top_above_the_reactants_eV": {"rev-vdW-DF2": 1.18, "r²SCAN+rVV10": 1.09, "optB88-vdW": 1.35, "RPBE": 1.57, "range": "0.48 eV, 37% of their mean size (0.26 eV without RPBE)"}, "top_above_the_free_molecule_eV": {"rev-vdW-DF2": -1.49, "r²SCAN+rVV10": -2.05, "optB88-vdW": -1.12, "RPBE": 0.45, "range": "2.50 eV, 196% of their mean size (0.93 eV without RPBE)", "signs": "differ, but only by RPBE's"}, "reaction_energy_eV": {"rev-vdW-DF2": 0.11, "r²SCAN+rVV10": -0.08, "optB88-vdW": 0.28, "RPBE": 0.48, "range": "0.56 eV, 236% of their mean size (0.36 eV without RPBE)", "signs": "differ"}, "rates": {"about": "By transition-state theory, at kT/h over the highest in free energy of the top and the two sides, with no tunnelling, diffusion or count of equivalent paths. Where two fragments meet, a constant is per site, and is to be multiplied by both coverages. The adsorbate's atoms vibrate harmonically on a rigid slab, with imaginary modes and those under 50 cm⁻¹ raised to that, which understates the entropy of what is loosely bound.", "°C": [200, 300, 400], "forward": {"rev-vdW-DF2_zero_point_change_to_the_top_eV": -0.19, "rev-vdW-DF2_prefactor_over_the_top_at_300_°C_per_s": "1.1e+13", "log10_rate_constant_per_s": {"rev-vdW-DF2": [2.3, 4.3, 5.7], "r²SCAN+rVV10": [3.3, 5.1, 6.4], "optB88-vdW": [0.6, 2.8, 4.4], "RPBE": [-1.7, 0.9, 2.8], "range": [5.0, 4.2, 3.6], "range_without_RPBE": [2.7, 2.3, 2.0]}}, "backward": {"rev-vdW-DF2_zero_point_change_to_the_top_eV": -0.02, "rev-vdW-DF2_prefactor_over_the_top_at_300_°C_per_s": "1.2e+13", "log10_rate_constant_per_s": {"rev-vdW-DF2": [1.8, 3.8, 5.2], "r²SCAN+rVV10": [0.7, 2.9, 4.5], "optB88-vdW": [1.8, 3.8, 5.2], "RPBE": [1.7, 3.7, 5.1], "range": [1.1, 0.9, 0.7], "range_without_RPBE": [1.1, 0.9, 0.7]}}, "from_the_gas": {"about": "Of an ideal gas that is trapped at every collision, and then either leaves or takes this step, on 15 sites a nm².", "collisions_per_site_and_s_at_10_Pa": [9100.0, 8300.0, 7700.0], "log10_chance_per_collision": {"rev-vdW-DF2": [0.0, 0.0, 0.0], "r²SCAN+rVV10": [0.0, 0.0, 0.0], "optB88-vdW": [0.0, 0.0, 0.0], "RPBE": [-7.9, -7.2, -6.7], "range": [7.9, 7.2, 6.7], "range_without_RPBE": [0.0, 0.0, 0.0]}}}, "in_rev-vdW-DF2": {"apart": {"C6H6*": "C to 1 Ir (×6)", "cyclo[CCHCHCHCHCH]*": "C to 1 Ir (×5); C to 2 Ir", "H*": "H to 2 Ir"}, "along_the_path": {"before": {"eV_against_the_top_on_the_structures_mesh": -0.68, "parting_C7–H8_Å": 1.1, "bonded": "C to 2 Ir; C to 1 Ir (×5)"}, "top": {"eV_against_the_top_on_the_structures_mesh": 0.0, "parting_C7–H8_Å": 1.49, "bonded": "C to 2 Ir; C to 1 Ir (×5); H to 1 Ir"}, "after": {"eV_against_the_top_on_the_structures_mesh": -1.02, "parting_C7–H8_Å": 4.12, "bonded": "C to 2 Ir; C to 1 Ir (×5); H to 2 Ir"}}, "at_the_top": {"bonds_to_the_slab_Å": {"C1–Ir(s)": [2.46, 2.47], "C3–Ir(s)": [2.1], "C5–Ir(s)": [2.33], "C7–Ir(s)": [2.06], "H8–Ir(s)": [1.67], "C9–Ir(s)": [2.33], "C11–Ir(s)": [2.1]}, "own_bonds_Å": {"C1–C3": 1.45, "C3–C5": 1.47, "C5–C7": 1.44, "C7–C9": 1.44, "C1–C11": 1.45, "C9–C11": 1.47}, "bader_charge_e": -0.18, "bader_charges_e": {"C1": -0.1, "C3": -0.09, "C5": -0.07, "C7": -0.15, "C9": -0.07, "C11": -0.09}, "work_function_eV": {"clean": 5.53, "with_it": 4.46}, "d_band_centre_of_the_bonded_atoms_when_clean_eV": -2.1, "largest_move_of_a_slab_atom_Å": 0.17, "wavenumbers_cm-1": "800i 84 166 212 287 294 316 484 526 546 568 600 633 784 802 828 856 876 890 934 967 969 1090 1116 1204 1309 1330 1342 1351 1397 1857 2999 3003 3040 3041 3095", "structure_Å": "C1 0.00 0.00 1.99; H2 -0.54 -0.66 2.67; C3 1.40 -0.29 1.75; H4 1.91 -0.97 2.45; C5 2.22 0.73 1.09; H6 3.30 0.68 1.28; C7 1.66 2.02 0.79; H8 2.58 3.14 1.10; C9 0.28 2.32 1.09; H10 0.03 3.37 1.28; C11 -0.56 1.32 1.75; H12 -1.32 1.69 2.44; Ir(s) 0.76 -1.32 0.04; Ir(s) -1.42 0.46 0.04; Ir(s) 2.27 0.56 -1.24; Ir(s) 2.63 3.21 -0.57; Ir(s) 0.11 2.33 -1.23"}}, "notes": ["No barrier was sought between the gas and its adsorbed state."], "run_times": ["a search for a fragment's poses with the learned potential PET-MAD (84 atoms): 543 s on 16 vCPUs (AMD EPYC).", "a search for a step's saddles with the learned potential PET-MAD (84 atoms): 659 s on 16 vCPUs (Intel Xeon).", "rev-vdW-DF2 search for a saddle and its ends in our DFT code, with the learned potential PET-MAD choosing the steps, 2 runs (84 atoms): 580 to 1,315 s each on 16 vCPUs (AMD EPYC).", "rev-vdW-DF2 relaxation of a slab in our DFT code (72 atoms): 37 s on 16 vCPUs (AMD EPYC).", "rev-vdW-DF2 single point on a slab in our DFT code, with a search for lower electronic states, 3 runs (72 to 84 atoms): 23 to 611 s each on 16 vCPUs (AMD EPYC).", "r²SCAN+rVV10 single point on a slab in our DFT code, with a search for lower electronic states, 2 runs (72 to 84 atoms): 120 to 163 s each on 16 vCPUs (AMD EPYC).", "optB88-vdW single point on a slab in our DFT code, with a search for lower electronic states, 2 runs (72 to 84 atoms): 48 to 68 s each on 16 vCPUs (AMD EPYC).", "RPBE single point on a slab in our DFT code, with a search for lower electronic states, 2 runs (72 to 84 atoms): 37 to 69 s each on 16 vCPUs (AMD EPYC, Intel Xeon).", "searches for saddles and their ends with a learned potential, and not DFT (84 atoms): 23 s on one shared H100.", "rev-vdW-DF2 force constants of an adsorbate by finite differences in our DFT code, 2 runs (84 atoms): 552 to 577 s each on 16 vCPUs (AMD EPYC)."]}